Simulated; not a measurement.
{"formula": "SrBiO3", "space_group": "R3", "property": "Seebeck coefficient against doping and temperature", "of": {"carriers": "electrons"}, "method": {"name": "Boltzmann equation at a constant relaxation time, on HSE06's bands with spin–orbit coupling, as our own script fitted them to its levels and r²SCAN's", "program": "The DFT code and BoltzTraP2 26.3.1", "known_error": "In our only tests with gaps over 1 eV in r²SCAN, on three oxides and TiCoSb, whose gaps reach 2.2 eV, it fell short of all 14 measured coefficients, typically by a third."}, "notes": ["BoltzTraP2 interpolated the bands from 101 k-points that symmetry leaves distinct, and misses further points near the edges by about 1 meV.", "Each mass is that of one parabolic band with as many electrons and the same conductivity or Seebeck coefficient.", "The values without an axis are for grains of all orientations side by side.", "While one sign of carrier conducts, the coefficient depends on how the relaxation time changes with energy, and not on its length. The second set of values has scattering in proportion to the density of states, which in doped crystals missed measurements by more, nearly always falling short, and sometimes had the wrong sign.", "The highest power factor is sought among the dopings of 10¹⁷ to 10²¹ per cm³ that give the coefficient the carriers' own sign, and leave the Fermi level within 0.5 eV of the gap.", "Doping only moves the Fermi level in the static crystal's bands, which is crude at 10²¹ per cm³. Phonon drag and polarons are left out, and whether the crystal can be so doped or so heated isn't calculated.", "The remaining notes are on the crystal's structure and ground state.", "The gap in r²SCAN is typically 20 to 30% too narrow, by our tests."], "values": {"net_doping_per_cm3": [1e+18, 1e+19, 1e+20, 1e+21], "seebeck_coefficient_microvolt_per_K": {"300 K": [-733, -535, -337, -149], "600 K": [-784, -585, -387, -186], "900 K": [-797, -599, -400, -197]}, "seebeck_coefficient_with_scattering_by_density_of_states_microvolt_per_K": {"300 K": [-675, -477, -281, -98], "600 K": [-750, -551, -353, -157], "900 K": [-778, -580, -381, -180]}, "seebeck_coefficient_by_axis_microvolt_per_K": {"a": {"300 K": [-734, -536, -339, -149], "600 K": [-784, -586, -387, -186], "900 K": [-798, -599, -400, -197]}, "c": {"300 K": [-730, -532, -335, -148], "600 K": [-783, -585, -386, -186], "900 K": [-797, -598, -400, -196]}}, "conductivity_over_relaxation_time_1e18_per_ohm_m_s": {"300 K": [0.0076, 0.076, 0.75, 6.6], "600 K": [0.0049, 0.049, 0.48, 4.4], "900 K": [0.0034, 0.034, 0.34, 3.1]}, "conductivity_over_relaxation_time_by_axis_1e18_per_ohm_m_s": {"a": {"300 K": [0.0072, 0.072, 0.72, 6.4], "600 K": [0.0047, 0.047, 0.46, 4.2], "900 K": [0.0033, 0.033, 0.33, 3.0]}, "c": {"300 K": [0.0082, 0.082, 0.81, 7.1], "600 K": [0.0052, 0.052, 0.52, 4.7], "900 K": [0.0037, 0.037, 0.36, 3.3]}}, "fermi_level_above_the_conduction_band_bottom_eV": {"300 K": [-0.16, -0.1, -0.04, 0.03], "600 K": [-0.38, -0.26, -0.14, -0.01], "900 K": [-0.62, -0.44, -0.26, -0.07]}, "conductivity_mass_in_electron_masses": {"300 K": [3.7, 3.7, 3.8, 4.3], "600 K": [5.8, 5.8, 5.9, 6.5], "900 K": [8.2, 8.2, 8.3, 9.1]}, "seebeck_mass_in_electron_masses": {"300 K": [6.4, 6.4, 6.4, 6.0], "600 K": [4.7, 4.7, 4.7, 4.3], "900 K": [3.5, 3.5, 3.5, 3.1]}, "highest_power_factor_over_relaxation_time_1e10_W_per_m_K2_s": {"300 K": 15, "600 K": 15, "900 K": 12}, "doping_at_that_power_factor_per_cm3": {"300 K": 7e+20, "600 K": 9e+20, "900 K": 9e+20}, "seebeck_coefficient_at_that_power_factor_microvolt_per_K": {"300 K": -176, "600 K": -196, "900 K": -204}, "gap_of_these_bands_eV": 2.9}, "structure": {"cell": {"a": 6.001, "c": 15.801}, "sites": [["Sr", "3a", 0, 0, 0], ["Sr", "3a", 0, 0, 0.2686], ["Bi", "3a", 0, 0, 0.4842], ["Bi", "3a", 0, 0, 0.7834], ["O", "9b", 0.0628, 0.388, 0.066], ["O", "9b", 0.068, 0.7305, 0.55]], "relaxed_in": "r²SCAN", "starting_structure": "a calculated one from the Alexandria database"}, "ground_state": {"method": "r²SCAN", "program": "dft", "energy_above_hull_meV_per_atom": 39, "magnetic_order": "none"}, "notes_on_the_results": {"notes": ["The bands are r²SCAN's, corrected by a fit to HSE06's own levels at 47 k-points. Near the edges the fit misses a point that is left out of it by about 2 meV, on average.", "The bands have a gap of 2.90 eV, against a gap of 2.11 eV in r²SCAN with spin–orbit coupling.", "Within 0.3 eV of their bottom, the conduction bands have minima at Γ (one valley) and at the zone-boundary point k = (0, 0.5, 1) (3 valleys). Here k is in the reciprocal axes of the conventional cell. Valleys with a barrier of under 15 meV between them count as one.", "The remaining notes are on the crystal's structure and ground state.", "The crystal lies 39 meV per atom above another structure of this formula, a measured one (COD 1008815) in space group P2_1/c."]}, "run_times": {"this_property": ["r²SCAN+SOC single point with band energies, 4 runs (10 atoms, 4×4×4 k-mesh): from 10 s (bands at 6 k-points) to 24 s (bands at 77 k-points) on 16 vCPUs (Intel Xeon), summing to 74 s.", "Gaussian-process model of a hybrid's correction to the bands, 3 runs: 1 to 2 s each on 4 vCPUs (AMD EPYC), summing to 4 s.", "HSE06+SOC single point with band energies, 2 runs (10 atoms, 3×3×3 k-mesh, light settings): 4.1 min (bands at 18 k-points) and 8.6 min (bands at 23 k-points) on 16 vCPUs (Intel Xeon).", "BoltzTraP2, band interpolation and Boltzmann transport (10 atoms, 6 bands, 101 irreducible k-points): 3 s on 4 vCPUs (AMD EPYC).", "BoltzTraP2, band interpolation and search for valleys (10 atoms, 6 bands, 101 irreducible k-points): 2 s on 4 vCPUs (AMD EPYC).", "Together these used 3.7 vCPU-hours."]}}